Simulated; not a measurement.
{"formula": "Hg2TeO3", "space_group": "Pma2", "property": "Seebeck coefficient against doping and temperature", "of": {"carriers": "electrons"}, "method": {"name": "Boltzmann equation at a constant relaxation time, on HSE06's bands with spin–orbit coupling, as our own script fitted them to its levels and r²SCAN's", "program": "The DFT code and BoltzTraP2 26.3.1", "known_error": "In our only tests with gaps over 1 eV in r²SCAN, on three oxides and TiCoSb, whose gaps reach 2.2 eV, it fell short of all 14 measured coefficients, typically by a third."}, "notes": ["BoltzTraP2 interpolated the bands from 317 k-points that symmetry leaves distinct, and misses further points near the edges by about 2 meV.", "Each mass is that of one parabolic band with as many electrons and the same conductivity or Seebeck coefficient.", "The values without an axis are for grains of all orientations side by side.", "While one sign of carrier conducts, the coefficient depends on how the relaxation time changes with energy, and not on its length. The second set of values has scattering in proportion to the density of states, which in doped crystals missed measurements by more, nearly always falling short, and sometimes had the wrong sign.", "The highest power factor is sought among the dopings of 10¹⁷ to 10²¹ per cm³ that give the coefficient the carriers' own sign, and leave the Fermi level within 0.5 eV of the gap.", "Doping only moves the Fermi level in the static crystal's bands, which is crude at 10²¹ per cm³. Phonon drag and polarons are left out, and whether the crystal can be so doped or so heated isn't calculated.", "The remaining notes are on the crystal's structure and ground state.", "The gap in r²SCAN+rVV10 is typically 20 to 30% too narrow, by our tests."], "caution": "Some of these results are doubtful; see the notes after them.", "structure": {"cell": {"a": 11.258, "b": 5.841, "c": 3.546}, "sites": [["Hg", "4d", 0.0605, 0.1849, 0], ["Te", "2c", 0.25, 0.5612, 0.4166], ["O", "2c", 0.25, 0.2491, 0.5208], ["O", "4d", 0.1244, 0.5339, 0.053]], "relaxed_in": "r²SCAN+rVV10", "starting_structure": "a calculated one from the Materials Project"}, "values": {"net_doping_per_cm3": [1e+18, 1e+19, 1e+20, 1e+21], "seebeck_coefficient_microvolt_per_K": {"300 K": [-498, -304, -131, -36], "600 K": [-595, -397, -208, -76], "900 K": [-654, -457, -264, -110]}, "seebeck_coefficient_with_scattering_by_density_of_states_microvolt_per_K": {"300 K": [-419, -233, -90, 10], "600 K": [-527, -331, -149, -11], "900 K": [-581, -384, -192, -37]}, "seebeck_coefficient_by_axis_microvolt_per_K": {"a": {"300 K": [-490, -296, -126, -21], "600 K": [-582, -385, -195, -56], "900 K": [-635, -437, -244, -90]}, "b": {"300 K": [-470, -278, -117, -50], "600 K": [-579, -383, -200, -94], "900 K": [-653, -456, -267, -127]}, "c": {"300 K": [-513, -318, -137, -36], "600 K": [-604, -406, -215, -75], "900 K": [-660, -462, -268, -110]}}, "conductivity_over_relaxation_time_1e18_per_ohm_m_s": {"300 K": [0.053, 0.54, 5.6, 45], "600 K": [0.054, 0.54, 5.3, 42], "900 K": [0.05, 0.5, 4.9, 40]}, "conductivity_over_relaxation_time_by_axis_1e18_per_ohm_m_s": {"a": {"300 K": [0.033, 0.33, 3.2, 19], "600 K": [0.03, 0.3, 2.9, 18], "900 K": [0.026, 0.26, 2.5, 17]}, "b": {"300 K": [0.039, 0.38, 3.3, 24], "600 K": [0.032, 0.32, 3.0, 24], "900 K": [0.029, 0.29, 2.8, 24]}, "c": {"300 K": [0.089, 0.91, 10, 91], "600 K": [0.098, 0.98, 10, 84], "900 K": [0.094, 0.94, 9.3, 78]}}, "fermi_level_above_the_conduction_band_bottom_eV": {"300 K": [-0.07, -0.01, 0.08, 0.31], "600 K": [-0.21, -0.09, 0.05, 0.29], "900 K": [-0.38, -0.2, -0.01, 0.26]}, "conductivity_mass_in_electron_masses": {"300 K": [0.53, 0.52, 0.51, 0.63], "600 K": [0.53, 0.53, 0.53, 0.67], "900 K": [0.57, 0.57, 0.58, 0.71]}, "seebeck_mass_in_electron_masses": {"300 K": [1.0, 1.1, 1.1, 1.2], "600 K": [1.1, 1.1, 1.1, 1.3], "900 K": [1.2, 1.2, 1.2, 1.4]}, "highest_power_factor_over_relaxation_time_1e10_W_per_m_K2_s": {"300 K": 9.5, "600 K": 27, "900 K": 49}, "doping_at_that_power_factor_per_cm3": {"300 K": 1e+20, "600 K": 3e+20, "900 K": 7e+20}, "seebeck_coefficient_at_that_power_factor_microvolt_per_K": {"300 K": -124, "600 K": -133, "900 K": -130}, "gap_of_these_bands_eV": 2.94}, "ground_state": {"method": "r²SCAN+rVV10", "program": "dft", "energy_above_hull_meV_per_atom": 46, "magnetic_order": "none"}, "notes_on_the_results": {"notes": ["The bands are r²SCAN's, corrected by a fit to HSE06's own levels at 51 k-points. Near the edges the fit misses a point that is left out of it by about 15 meV, on average.", "The bands have a gap of 2.94 eV, against a gap of 2.26 eV in r²SCAN with spin–orbit coupling.", "Within 0.3 eV of their bottom, the conduction bands have minima at the zone-boundary point k = (0, 0.5, 0) (one valley) and at the zone-boundary point k = (0, 0.5, 0.5) (one valley, 0.03 eV higher). Here k is in the reciprocal axes of the conventional cell. Near the valence band's top the fit misses one of HSE06's own levels by 60 meV. Valleys with a barrier of under 15 meV between them count as one.", "The remaining notes are on the crystal's structure and ground state.", "The crystal lies 46 meV per atom above another structure of this formula, one built by analogy with a form of Hg₂SeO₃, in space group Ibam."]}, "run_times": {"this_property": ["r²SCAN single point, 2 runs (12 atoms): 13 s (48 k-points) and 22 s (160 k-points) on 4 vCPUs (AMD EPYC).", "r²SCAN single point with band energies (12 atoms, 48 k-points, bands at 84 k-points): 14 s on 16 vCPUs (AMD EPYC).", "r²SCAN single point with band energies (12 atoms, 48 k-points, bands at 22 k-points): 15 s on 4 vCPUs (AMD EPYC).", "r²SCAN+SOC single point with band energies, 9 runs (12 atoms, 48 k-points): from 14 s (bands at 9 k-points) to 39 s (bands at 65 k-points) on 16 vCPUs (AMD EPYC), summing to 3.8 min.", "Gaussian-process model of a hybrid's correction to the bands, 4 runs: 1 to 4 s each on 4 vCPUs (AMD EPYC), summing to 10 s.", "HSE06+SOC single point with band energies, 4 runs (12 atoms, 20 k-points, light settings): from 1.8 min (bands at 9 k-points) to 3.2 min (bands at 12 k-points) on 16 vCPUs (AMD EPYC), summing to 9.7 min.", "BoltzTraP2, band interpolation and Boltzmann transport (12 atoms, 18 bands, 317 irreducible k-points): 16 s on 4 vCPUs (AMD EPYC).", "BoltzTraP2, band interpolation and search for valleys (12 atoms, 18 bands, 317 irreducible k-points): 11 s on 4 vCPUs (AMD EPYC).", "Together these used 3.8 vCPU-hours."]}}